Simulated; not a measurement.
{"formula": "Rb2XeF8", "space_group": "Imm2", "property": "relaxed structure and formation energy", "method": {"name": "r²SCAN", "program": "dft", "known_error": "On oxides and halides in our tests, it missed measured formation enthalpies by 0.07 eV per atom and volumes by 1% on average. Its competing phases and elements may have used any of our builds. Put on one zero, their energies agreed within 0.13 meV per atom in nine of ten, but about one magnetic run in fifty ended in another state."}, "notes": ["A learned potential took the relaxation's first steps, and DFT finished it. No distortion of lower symmetry was looked for, except any that an order of spins or orbitals brings, so the crystal may be unstable against one.", "The values with spin–orbit coupling rest on a further run, with no atom moved. All the others leave it out.", "The hull is built from a list of measured and predicted phases of these elements, in the same method. Most of those were relaxed by a learned potential and then loosely by DFT, which in a few left the potential's cell as it was.", "A label such as F1 counts that element's sites, in the structure's order.", "Our list of phases has no other structure of this formula, so none was compared.", "The gap of a halide in r²SCAN is typically 25 to 35% too narrow, by our tests.", "With spin–orbit coupling a gap in r²SCAN is usually too narrow, so it needn't be nearer the real one than the gap without."], "values": {"formation_energy_eV_per_atom": -1.621, "energy_above_hull_meV_per_atom": 0, "cohesive_energy_eV_per_atom": 2.4, "band_gap_eV": 3.57, "gap_is_direct": false, "least_direct_gap_eV": 3.69, "density_g_per_cm3": 3.92, "volume_Å3_per_atom": 17.49, "magnetic_order": "none", "formation_energy_with_spin_orbit_eV_per_atom": -1.618, "band_gap_with_spin_orbit_eV": 3.32, "least_direct_gap_with_spin_orbit_eV": 3.44, "dimensions_of_bonding": 3, "is_polar": true, "nearest_neighbours_Å": {"Xe–F": 2.01, "Rb–F": 2.72}, "neighbours": {"Rb": "11 F (9 at 2.72 to 3.19 and 2 at 3.62 Å) [1 more F at 4.04 Å]", "Xe": "8 F (2 at 2.01, 4 at 2.05 and 2 at 2.07 Å) [XeF₈ square antiprism]", "F1": "1 Xe at 2.01 Å and 2 Rb at 2.72 Å", "F2": "1 Xe at 2.07 Å and 3 Rb (1 at 2.78 and 2 at 3.19 Å)", "F3": "1 Xe at 2.05 Å and 3 Rb (2 at 2.98 and 1 at 3.62 Å)"}, "shortest_distances_of_other_pairs_Å": {"Rb–Xe": 3.98}, "lowest_mixture_of_other_formulas": [{"formula": "XeF6", "space_group": "P2_1/c", "share_of_atoms": 0.636, "formation_energy_eV_per_atom": -0.705, "structure_is_from": "the Materials Project"}, {"formula": "RbF", "space_group": "Fm-3m", "share_of_atoms": 0.364, "formation_energy_eV_per_atom": -2.87, "structure_is_from": "the Materials Project"}], "energy_above_that_mixture_meV_per_atom": -128}, "structure": {"cell": {"a": 6.086, "b": 12.268, "c": 5.153}, "sites": [["Rb", "4d", 0, 0.3201, 0], ["Xe", "2a", 0, 0, 0.1249], ["F", "4c", 0.2725, 0, 0.3462], ["F", "4d", 0, 0.1434, 0.3381], ["F", "8e", 0.2036, 0.1013, 0.9203]], "relaxed_in": "r²SCAN", "before_relaxation": {"source": "a guess, made by putting other elements into another crystal's structure, and relaxing or resizing it with learned potentials", "space_group": "Imm2", "cell": {"a": 6.131, "b": 12.102, "c": 5.353}, "sites": [["Rb", "4d", 0, 0.3246, 0], ["Xe", "2a", 0, 0, 0.0934], ["F", "4c", 0.278, 0, 0.3002], ["F", "4d", 0, 0.1445, 0.3053], ["F", "8e", 0.2033, 0.1043, 0.896]]}}, "notes_on_the_results": {"notes": ["The formation energy is relative to bcc Rb, Xe atoms and F₂ molecules.", "No moments survive from a start with parallel spins.", "The band gap is indirect, from the zone-boundary point k = (0.5, 0, 0.5) to the zone-boundary point k = (0, 1, 0). The least direct gap lies at the zone-boundary point k = (0, 1, 0). Here k is in the reciprocal axes of the conventional cell."]}, "run_times": {"relaxation_and_ground_state": ["The learned potential PET-MAD, first guess at the structure, which DFT may not use (11 atoms): 11 s on 4 vCPUs (Intel Xeon).", "r²SCAN single point, 3 runs (11 atoms): from 5 s (32 k-points) to 22 s (240 k-points) on 4 vCPUs, summing to 43 s.", "r²SCAN relaxation (11 atoms, 48 k-points, 7 steps): 18 s on 4 vCPUs (AMD EPYC).", "r²SCAN single point with band energies, 2 runs (11 atoms, 48 k-points): 9 s (bands at 18 k-points) and 21 s (bands at 55 k-points) on 4 vCPUs.", "r²SCAN+SOC single point with band energies, 2 runs (11 atoms, 32 k-points): 4 s (bands at 11 k-points) and 7 s (with a search for the band edges over many further k-points) on 16 vCPUs (AMD EPYC).", "Together these used 9.7 vCPU-minutes."]}}